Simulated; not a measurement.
{"formula": "Tl3ZnBr5", "space_group": "I4/mcm", "property": "refractive index and optical absorption", "method": {"name": "r²SCAN with spin–orbit coupling, by independent particles, with the shift that would give HSE06's gap without the coupling, and without excitons, local fields or phonons", "program": "dft", "known_error": "In our tests it missed 15 measured gaps of compounds of Tl, Pb or Bi by 0.4 eV on average, mostly too low, and eight refractive indices were 4% too high."}, "notes": ["Each transition is smeared by 0.1 eV, which limits how well an onset is placed.", "In our tests on five halides of Tl or Pb, HSE06's gap with the coupling was 0.4 to 1.0 eV narrower than the measured one.", "The remaining notes are on the crystal's structure and ground state.", "Without spin–orbit coupling, the gap in r²SCAN+rVV10 of a halide of Tl or Pb is typically about 10% too narrow.", "With spin–orbit coupling a gap in r²SCAN+rVV10 is usually too narrow, so it needn't be nearer the real one than the gap without."], "values": {"refractive_index_at_long_wavelengths": 2.21, "electronic_permittivity": 4.89, "refractive_index_at_589_nm": 2.33, "refractive_index_at_589_nm_by_polarisation": {"across c": 2.35, "along c": 2.29}, "birefringence_at_long_wavelengths": 0.048, "birefringence_at_589_nm": 0.066, "abbe_number": 13, "onset_of_direct_absorption_at_1_per_μm_eV": 3.46, "onset_above_band_gap_eV": 0.11, "onset_of_direct_absorption_at_10_per_μm_eV": 3.76, "direct_absorption_at_589_nm_per_μm": 0, "efficiency_of_an_ideal_solar_cell_0.5_μm_thick_by_direct_absorption_percent": 1.5}, "structure": {"cell": {"a": 8.547, "c": 15.132}, "sites": [["Tl", "4a", 0, 0, 0.25], ["Tl", "8h", 0.151, 0.651, 0], ["Zn", "4b", 0, 0.5, 0.25], ["Br", "4c", 0, 0, 0], ["Br", "16l", 0.1572, 0.6572, 0.3472]], "relaxed_in": "r²SCAN+rVV10", "starting_structure": "a calculated one from the Alexandria database"}, "ground_state": {"method": "r²SCAN+rVV10", "program": "dft", "energy_above_hull_meV_per_atom": 0, "magnetic_order": "none"}, "notes_on_the_results": {"notes": ["Every transition is moved up by 0.42 eV, which without the coupling would make the least direct gap 3.69 eV, as in HSE06. The coupling narrows r²SCAN's least direct gap by 0.33 eV, to 2.94 eV, which the shift makes 3.36 eV. It narrows r²SCAN's band gap by 0.33 eV, and the same change turns the 3.69 eV in HSE06 into 3.35 eV.", "Some polarisation reaches 1 per μm at 3.44 eV, and at 3.65 eV all of them do, a spread of 0.21 eV. By axis, it is first reached at 3.44 eV across c and 3.65 eV along c.", "Up to 10 eV, the mean ε₂, smoothed by 0.1 eV, has a peak of 7.1 at 5.6 eV.", "Without the coupling, by the same functional and shift, absorption would reach 1 per μm at 3.77 eV, which is 0.08 eV above its band gap of 3.69 eV; the spread between polarisations would be 0.29 eV; the index at 589 nm would be 2.27; the Abbe number would be 16.2; a film's efficiency would be 0.4%."]}, "run_times": {"this_property": ["r²SCAN single point, 2 runs (18 atoms): 9 s (16 k-points) and 16 s (75 k-points) on 4 vCPUs (Intel Xeon).", "r²SCAN single point with band energies (18 atoms, 16 k-points, bands at 38 k-points): 15 s on 16 vCPUs (Intel Xeon).", "r²SCAN single point with band energies, 2 runs (18 atoms, 16 k-points): 18 s (bands at 17 k-points) and 23 s (bands at 6 k-points) on 4 vCPUs (Intel Xeon).", "HSE06 single point with band energies (18 atoms, 16 k-points, bands at 2 k-points): 29 s on 16 vCPUs (Intel Xeon).", "r²SCAN+SOC single point with band energies (18 atoms, 16 k-points, with a search for the band edges over many further k-points): 31 s on 16 vCPUs (AMD EPYC).", "r²SCAN+SOC single point with independent-particle optics (18 atoms, 3×3×3 k-mesh, 12×12×12 k-mesh for the optics, 366 bands): 24 min on 16 vCPUs (Intel Xeon).", "r²SCAN single point with independent-particle optics (18 atoms, 3×3×3 k-mesh, 12×12×12 k-mesh for the optics, 183 bands): 2.2 min on 16 vCPUs (Intel Xeon).", "r²SCAN single point with independent-particle optics (18 atoms, 32 k-points, 183 bands, k·p interpolation between the k-points): 80 s on 4 vCPUs (AMD EPYC).", "Together these used 7.5 vCPU-hours."]}}